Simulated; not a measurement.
{"formula": "NiUS3", "space_group": "Pnma", "property": "plasma frequency and Fermi velocity", "method": {"name": "r²SCAN", "program": "The DFT code and BoltzTraP2 26.3.1", "known_error": "In our tests on 28 metals, its plasma frequencies missed the measured ones by 13% in the median and were mostly too high, most of all in the magnets Fe and FeSn, at 1.7 and 2.6 times the measured."}, "notes": ["BoltzTraP2 interpolated the bands from 270 irreducible k-points. The sums over the Fermi surface are at 300 K, without spin–orbit coupling. The plasma frequency is Drude's, unscreened. All electrons are taken to have one mean free path λ, which isn't calculated. Correlations that make electrons heavier are left out.", "In reality an actinide's 5f bands are much changed by spin–orbit coupling and by correlation, which are left out, so these figures are only a rough guide wherever those bands reach the Fermi level.", "These are the figures of the magnetic order that is given, and can change much with that order.", "The remaining notes are on the crystal's structure and ground state.", "A partly filled 5f shell has several states in r²SCAN, and a calculation can end in one that is up to 0.1 eV per atom above the lowest, with another gap and another ranking of the magnetic orders.", "The ground state's moments on uranium are the spins alone, without the orbital moments that spin–orbit coupling brings. The real moments on uranium, and their order, may be quite different, or they may vanish.", "r²SCAN puts the filled 5f levels of uranium too high and the empty ones too low, which can close a gap, and then makes its magnetic order unreliable.", "r²SCAN can give a metal moments that are too large, or that the real one lacks, and can choose the wrong order."], "caution": "Some of these results are doubtful; see the notes after them.", "values": {"plasma_frequency_eV": 0.22, "rms_fermi_velocity_1e5_m_per_s": 0.99, "resistivity_times_mean_free_path_1e-16_ohm_m2": null, "lowest_plasma_frequency_eV": 0.21, "highest_plasma_frequency_eV": 0.24, "resistivity_times_mean_free_path_along_best_axis_1e-16_ohm_m2": 993, "resistivity_times_mean_free_path_along_worst_axis_1e-16_ohm_m2": null, "spin_polarisation_of_current_percent": 67}, "structure": {"cell": {"a": 7.602, "b": 8.297, "c": 5.91}, "sites": [["Ni", "4a", 0, 0, 0], ["U", "4c", 0.1243, 0.25, 0.4344], ["S", "4c", 0.4581, 0.25, 0.6335], ["S", "8d", 0.1539, 0.5494, 0.6854]], "relaxed_in": "r²SCAN", "starting_structure": "a calculated one from the Materials Project"}, "ground_state": {"method": "r²SCAN", "program": "dft", "energy_above_hull_meV_per_atom": 29, "magnetic_order": "ferromagnetic"}, "notes_on_the_results": {"notes": ["The plasma frequency is 0.24 eV along a, 0.21 along c and 0.21 along b, with a root mean square of 0.22.", "The resistivity times λ is 993 × 10⁻¹⁶ Ω m² along a, 1100 along c and 1100 along b, with a harmonic mean of 1100. A product of over 999 isn't given as a value, since it is only rough, and the k-mesh's noise can make it far too low.", "The mean plasma frequency is 0.20 eV for the majority spin and 0.09 eV for the minority spin, which add in squares. In these sums the two spins have 0.03 and 0.00 states per eV and atom. With one relaxation time, the current's spin polarisation is 67%, in favour of the majority spin.", "In this method it has few carriers, whose number rests on a slight overlap of the bands, so these figures are only rough.", "The remaining notes are on the crystal's structure and ground state.", "The ground state's bands, in r²SCAN, touch or overlap only slightly, and that functional can close a real gap.", "Spin–orbit coupling takes the ground state's density of states at the Fermi level from 0.07 to 0.09 per eV per atom."]}, "run_times": {"this_property": ["r²SCAN single point with band energies, 5 runs (20 atoms, 240 k-points, spin-polarised): from 2.4 min (bands at 48 k-points) to 7.4 min (bands at 320 k-points) on 16 vCPUs (AMD EPYC), summing to 20 min.", "BoltzTraP2, band interpolation and Boltzmann transport, 3 runs (20 atoms, 14 bands): from 3 s (48 irreducible k-points) to 6 s (270 irreducible k-points) on 4 vCPUs (AMD EPYC), summing to 12 s.", "Together these used 5.3 vCPU-hours."]}}